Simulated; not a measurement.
{"guest": "N", "face": "tetragonal WSi₂(112)", "about": "N on the face and between the atoms under it. That bears on whether it gathers at the face of a growing film of WSi2, or is buried in it. The face was cut from the crystal with a = 3.23, c = 7.86 Å, with Si outermost. Its outer atoms shift off their symmetric places, in patterns that lie within 0.02 eV a cell of one another.", "coverage": "1 N atom in the cell, or 1.2 on each nm²", "method": "Plane-wave PAW DFT in VASP 6.6.1, with its usual datasets at 450 eV. rev-vdW-DF2 made the structures, from the proposals of the learned potential PET-MAD. RPBE, BEEF-vdW and r²SCAN+rVV10 are single points on those, with all lengths scaled to each one's own lattice. The face is an ideal one, in a small cell with no other defect, and energies are electronic unless they say otherwise. The slab is W20Si48, 10.4 Å thick with its lowest 20 atoms held, in a cell of 0.83 nm² by 24 Å. Its k-mesh is 3×2 shifted for structures and 4×4 shifted for energies, which are extrapolated from a Gaussian smearing of 0.2 eV, and have a dipole correction. The slab's runs have no spin, and each state was tested for a magnet from one start in rev-vdW-DF2. Against rev-vdW-DF2's, lengths are +0.5% in RPBE, +0.0% in BEEF-vdW, -0.6% in r²SCAN+rVV10. A depth is measured from the surface that a ball of radius 4 Å traces as it rolls over the film's nuclei. An atom is on the face where that is negative, shallow down to 2.15 Å, and deep from there to 4.3 Å.", "search": "PET-MAD relaxed 224 starts of the atom, on the face and under it, and found 31 minima that leave the other atoms on their sites. DFT relaxed the lowest few of each zone, and also started in up to three shallow holes where PET-MAD has no minimum. A zone's state is the lowest that ended there. Any structure in which whole planes of the film had slid was set aside, even if lower, since these values are for the unfaulted film. PET-MAD then tried 96 bands between near minima, and 48 pushes of the atom. A top is the highest saddle that DFT converged on the lowest route that was found between two states, and was followed down on both sides. A route may begin at any site on the face whose depth is less than −0.8 Å, since moves along the face are taken to be easier. A lower state or route may exist, and a hop this near the face needn't have the bulk's barrier. Last, as a test, each buried state with a film atom over 0.6 Å off its clean site was shaken at random, by about 0.08 Å an atom, and relaxed again. One such shake can miss an unstable state.", "known_errors": ["Our check against measurements, mostly quoted ones, had only lone atoms in pure metals, with no halogen and only two on a lattice site. It added the interstitials' zero-point energies. For the deepest H's energy against the enthalpy of solution in the bulk, in 14 cases (H), rev-vdW-DF2 was off by a mean 0.11 eV (24% of their mean size), and by 21% in the changes between them, which met our mark. The first figure is 42% in RPBE, 52% in BEEF-vdW and 23% in r²SCAN+rVV10. For the face's state against the deepest, beside the enthalpy of segregation, in 15 cases (C, S, Si and H), rev-vdW-DF2 was off by a mean 0.29 eV (23% of their mean size), and by 56% in the changes between them, which missed our mark. The first figure is 25% in RPBE, 25% in BEEF-vdW and 30% in r²SCAN+rVV10. Those on a lattice site were off by 0.70 eV (50%) and 0.75 eV (79%), against measurements that we had marked beforehand as weak.", "For the barriers against measured ones, most of which are of diffusion in the bulk and were set beside the inner hop's, in 15 cases (C, H, N and O), rev-vdW-DF2 was off by a mean 0.24 eV (18% of their mean size), and by 34% in the changes between them, which missed our mark. The first figure is 17% in RPBE, 19% in BEEF-vdW and 19% in r²SCAN+rVV10.", "In random samples, the differences between a case's states and tops moved by a mean 0.01 eV (1% of their mean size) and at most 0.10 eV, in 174 cases, with two more k-points each way in rev-vdW-DF2. Lone atoms' formation energies then moved by a mean 0.01 eV (1% of their mean size) and at most 0.14 eV, in 171 cases. The Bader charges' grid wasn't tested.", "Our DFT code, a second code with its own datasets, differed on the energies between states and tops by a mean 0.02 eV (1% of their mean size) and at most 0.14 eV, in 122 cases, and in r²SCAN+rVV10 by a mean 0.02 eV (1% of their mean size) and at most 0.15 eV, in 122 cases. It didn't repeat the formation energies.", "On lattice sites, a larger slab moved those differences in rev-vdW-DF2 by a mean 0.11 eV (13% of their mean size) and at most 0.53 eV, in 18 cases, and the formation energies by a mean 0.09 eV (5% of their mean size) and at most 0.59 eV, in 20 cases.", "Between the atoms, a larger slab moved those differences in rev-vdW-DF2 by a mean 0.08 eV (4% of their mean size) and at most 0.37 eV, in 9 cases, and the formation energies by a mean 0.05 eV (4% of their mean size) and at most 0.20 eV, in 9 cases.", "With three times the starts, on the same potential, 1 of 119 states and 1 of 15 tops were new or over 0.05 eV lower."], "states": {"on the face": {"formation_energy_eV": {"from": "NH3 less 3/2 H2, in the gas", "rev-vdW-DF2": -0.13, "RPBE": 0.25, "BEEF-vdW": -0.04, "r²SCAN+rVV10": -0.06, "range": "0.38 eV, 317% of their mean size", "signs": "differ"}, "in_rev-vdW-DF2": {"depth_Å": -1.09, "height_over_the_clean_face's_outermost_atoms_Å": 0.39, "nearest_neighbours_Å": {"Si": [1.73, 1.75], "W": [2.16]}, "bader_charge_e": -1.91, "largest_move_of_a_film_atom_Å": 0.23, "strain_energy_of_the_film_without_its_guests_on_the_structures_mesh_eV": 0.29, "wavenumbers_cm-1": "391 505 745", "it_and_its_neighbours_Å": "N 0.00 0.00 0.39; Si 1.49 -0.07 -0.48; Si -1.14 -1.29 0.10; W -0.97 1.09 -1.20"}}, "shallow": {"formation_energy_eV": {"from": "NH3 less 3/2 H2, in the gas", "rev-vdW-DF2": 1.75, "RPBE": 2.4, "BEEF-vdW": 2.07, "r²SCAN+rVV10": 2.18, "range": "0.65 eV, 31% of their mean size", "signs": "agree"}, "energy_over_that_on_the_face_eV": {"rev-vdW-DF2": 1.88, "RPBE": 2.15, "BEEF-vdW": 2.11, "r²SCAN+rVV10": 2.24, "range": "0.36 eV, 17% of their mean size", "signs": "agree"}, "in_rev-vdW-DF2": {"depth_Å": 0.45, "height_over_the_clean_face's_outermost_atoms_Å": -0.81, "nearest_neighbours_Å": {"Si": [1.79, 1.9, 2.13], "W": [2.27, 2.28]}, "bader_charge_e": -1.96, "largest_move_of_a_film_atom_Å": 1.14, "strain_energy_of_the_film_without_its_guests_on_the_structures_mesh_eV": 1.78, "wavenumbers_cm-1": "373 426 663", "it_and_its_neighbours_Å": "N 0.00 0.00 -0.81; Si -0.85 1.05 0.36; Si 1.47 -0.87 0.03; Si -0.49 -1.87 -1.70; W 1.68 1.47 -1.22; W -0.48 0.41 -3.00"}}, "deep": {"formation_energy_eV": {"from": "NH3 less 3/2 H2, in the gas", "rev-vdW-DF2": 2.57, "RPBE": 3.16, "BEEF-vdW": 2.94, "r²SCAN+rVV10": 3.03, "range": "0.59 eV, 20% of their mean size", "signs": "agree"}, "energy_over_that_on_the_face_eV": {"rev-vdW-DF2": 2.7, "RPBE": 2.91, "BEEF-vdW": 2.98, "r²SCAN+rVV10": 3.1, "range": "0.40 eV, 14% of their mean size", "signs": "agree"}, "in_rev-vdW-DF2": {"depth_Å": 2.8, "height_over_the_clean_face's_outermost_atoms_Å": -3.49, "nearest_neighbours_Å": {"Si": [1.77, 1.78], "W": [1.99, 2.12]}, "bader_charge_e": -1.99, "largest_move_of_a_film_atom_Å": 0.47, "strain_energy_of_the_film_without_its_guests_on_the_structures_mesh_eV": 1.42, "wavenumbers_cm-1": "469 614 737", "it_and_its_neighbours_Å": "N 0.00 0.00 -3.49; Si 1.13 -0.98 -4.43; Si -1.37 0.18 -2.36; W 1.10 1.62 -3.15; W -1.26 0.37 -5.15"}}}, "barriers": {"rates": "By transition-state theory for one atom, at kT/h over the highest in free energy of the top and the two states, with no tunnelling or count of equivalent paths. Only that atom vibrates, harmonically and as in rev-vdW-DF2, with modes under 50 cm⁻¹ raised to that. At a top it has the two modes across its own motion.", "°C": [200, 300, 400], "from the face to the shallow state": "Unknown, which doesn't show that it's high. DFT found no saddle between the proposed route's minima.", "from the shallow state to the deep state": {"route": "PET-MAD's route has 4 saddles, of which DFT tried the highest 3.", "inward": {"no_single_barrier_or_rate": "On PET-MAD the route passes a minimum 1.6 eV under this state, at a depth of -1.0 Å, from which it has to climb 3.0 eV. If it is that deep, it would hold the atom, and the top's height wouldn't give the time that this way takes.", "top_over_this_state_eV": {"rev-vdW-DF2": 1.24, "RPBE": 1.17, "BEEF-vdW": 1.26, "r²SCAN+rVV10": 1.28, "range": "0.11 eV, 9% of their mean size"}}, "outward": {"no_single_barrier_or_rate": "In rev-vdW-DF2 on the structures' mesh, the route passes a minimum 0.36 eV under this state, at a depth of 1.5 Å, from which it has to climb 0.64 eV. That minimum would hold the atom, and the top's height wouldn't give the time that this way takes.", "top_over_this_state_eV": {"rev-vdW-DF2": 0.42, "RPBE": 0.41, "BEEF-vdW": 0.4, "r²SCAN+rVV10": 0.43, "range": "0.03 eV, 7% of their mean size"}}, "top_in_rev-vdW-DF2": {"depth_Å": 2.2, "height_over_the_clean_face's_outermost_atoms_Å": -2.98, "nearest_neighbours_Å": {"Si": [1.81, 1.87, 1.94], "W": [1.97]}, "bader_charge_e": -2.01, "largest_move_of_a_film_atom_Å": 0.32, "strain_energy_of_the_film_without_its_guests_on_the_structures_mesh_eV": 1.23, "wavenumbers_cm-1": "597 671", "it_and_its_neighbours_Å": "N 0.00 0.00 -2.98; Si 0.64 -0.83 -4.46; Si -1.76 0.32 -2.43; Si 0.60 -0.74 -1.29; W 0.74 1.82 -3.09"}, "minima_on_its_two_sides_in_rev-vdW-DF2": {"outer": {"is": "shallow", "depth_Å": 1.53, "eV_against_the_top_on_the_structures_mesh": -0.78}, "inner": {"is": "deep", "depth_Å": 2.77, "eV_against_the_top_on_the_structures_mesh": -0.42}}}}, "run_times": ["rev-vdW-DF2 single points on a crystal at several volumes in VASP (3 atoms): 327 s on 16 vCPUs (Intel Xeon).", "RPBE single points on a crystal at several volumes in VASP (3 atoms): 76 s on 16 vCPUs (Intel Xeon).", "BEEF-vdW single points on a crystal at several volumes in VASP (3 atoms): 552 s on 16 vCPUs (AMD EPYC).", "r²SCAN+rVV10 single points on a crystal at several volumes in VASP (3 atoms): 250 s on 16 vCPUs (AMD EPYC).", "a search with the learned potential PET-MAD, 5 runs (68 to 69 atoms): 23 to 6,014 s each on 16 vCPUs (AMD EPYC).", "rev-vdW-DF2 relaxation of a slab in VASP, with the learned potential PET-MAD choosing the steps, 16 runs (68 to 69 atoms): 311 to 3,469 s each on 16 vCPUs (AMD EPYC, Intel Xeon).", "rev-vdW-DF2 single point on a slab in VASP, with Bader's charges by critic2, 6 runs (68 to 69 atoms): 512 to 807 s each on 16 vCPUs (AMD EPYC).", "RPBE, BEEF-vdW and r²SCAN+rVV10 single points on a slab in VASP, 5 runs (68 to 69 atoms): 3,207 to 4,209 s each on 16 vCPUs (AMD EPYC).", "rev-vdW-DF2 test for spin in VASP (68 atoms): 1,015 s on 16 vCPUs (AMD EPYC).", "rev-vdW-DF2 test for spin, force constants of a guest, and single point without it in VASP, 4 runs (69 atoms): 1,374 to 2,178 s each on 16 vCPUs (AMD EPYC).", "rev-vdW-DF2 search for a saddle in VASP, with the learned potential PET-MAD choosing the steps, 4 runs (69 atoms): 848 to 1,669 s each on 16 vCPUs (AMD EPYC, Intel Xeon).", "rev-vdW-DF2 band between two minima in VASP, with the learned potential PET-MAD choosing the steps (69 atoms): 736 s on 32 vCPUs (AMD EPYC).", "rev-vdW-DF2 relaxations from a saddle's two sides in VASP, with the learned potential PET-MAD choosing the steps (69 atoms): 1,571 s on 16 vCPUs (AMD EPYC).", "rev-vdW-DF2 relaxation of a molecule, and its single points in four functionals, in VASP, 2 runs (2 to 4 atoms): 132 to 197 s each on 16 vCPUs (AMD EPYC, Intel Xeon)."]}